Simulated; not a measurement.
{"formula": "ZnAlPSe", "space_group": "R3m", "property": "surface energy and band edges", "of": {"face": "(0 1 -1 8)", "terminations": ["ZnAlPSe, with ZnAlPSe at 1.97 Å beneath it as cut", "ZnAlPSe, with ZnAlPSe at 1.97 Å beneath it as cut"]}, "method": {"name": "r²SCAN on a slab, with HSE06 for the band edges that are marked so", "program": "dft", "known_error": "In our tests on ten faces, ionisation energies were on average 0.4 eV off in HSE06 and 0.8 in r²SCAN, and up to 1.1 and 1.7 too low (MgO), and seven faces' affinities 0.3 and 0.4 eV off on average, and up to 0.9 and 1.2; the surface energy is untested."}, "notes": ["The band edges are the crystal's own, and leave out the face's states in the gap, which either side may hold.", "The cut breaks 2.3 Al–P (2.37 Å), 2.3 Al–Se (2.44 Å), 2.3 Zn–P (2.33 Å) and 2.3 Zn–Se (2.46 Å) bonds per nm², for the two new faces together.", "The slab's two sides end in the same planes, but their atoms may lie differently, so its energy and stress are their means, and any pair of numbers has one for each.", "The slab is bare and stoichiometric. A learned potential (PET-OMat) chose its cut and starting positions, from which r²SCAN relaxed it, with its middle held. A reconstruction may have been missed.", "The remaining notes are on the crystal's structure and ground state.", "The gap in r²SCAN is typically 20 to 30% too narrow, by our tests."], "values": {"mean_surface_energy_J_per_m2": 0.73, "ionisation_energy_eV": [6.08, 5.85], "electron_affinity_eV": [3.59, 3.36], "ionisation_energy_hse06_eV": [6.37, 6.15], "electron_affinity_hse06_eV": [3.46, 3.24], "empty_surface_states_below_conduction_bottom_eV": 0.37, "mean_tensile_surface_stress_averaged_over_directions_N_per_m": 0.4, "outer_atoms_move_out_from_slab_middle_A": [{"Al": -0.58, "Se": 0.23, "P": 0.09, "Zn": -0.33}, {"Al": -0.41, "Se": 0.18, "P": 0.18, "Zn": -0.55}]}, "structure": {"cell": {"a": 3.924, "c": 19.337}, "sites": [["Zn", "3a", 0, 0, 0], ["Al", "3a", 0, 0, 0.4908], ["P", "3a", 0, 0, 0.1207], ["Se", "3a", 0, 0, 0.617]], "relaxed_in": "r²SCAN", "starting_structure": "a calculated one, made by putting other elements into a structure from the Materials Project or the Crystallography Open Database and relaxing it with the learned potential PET-OMat", "slab": {"atoms": 40, "thickness_A": 19.7, "surface_cell": {"a": 3.92, "b": 11.12, "gamma": 90.0}}}, "ground_state": {"method": "r²SCAN", "program": "dft", "energy_above_hull_meV_per_atom": 9, "magnetic_order": "none"}, "run_times": {"this_property": ["The learned potential PET-OMat, first guess at the structure, which DFT may not use (4 atoms): 7 s on 4 vCPUs (AMD EPYC).", "The learned potential PET-OMat, screening and relaxations of candidate slabs, 3 runs (at most 128 atoms): from 34 s (1 face) to 2.7 min (12 faces) on 16 vCPUs (AMD EPYC), summing to 4.2 min.", "r²SCAN relaxation in a fixed cell, 2 runs (28 atoms, cell with vacuum, 4 steps): 91 s (10 k-points) and 2.3 min (9 k-points) on 4 vCPUs.", "r²SCAN relaxation in a fixed cell, 5 runs (cell with vacuum): from 18 s (20 atoms, 15 k-points, 5 steps) to 46 s (28 atoms, 60 k-points, 2 steps) on 16 vCPUs (AMD EPYC), summing to 2.9 min.", "r²SCAN single point, 11 runs: from 6 s (4 atoms, 117 k-points) to 1.8 min (28 atoms, 18 k-points, cell with vacuum) on 4 vCPUs, summing to 6.7 min.", "r²SCAN single point, 6 runs (cell with vacuum): from 19 s (40 atoms, 9 k-points) to 2.8 min (28 atoms, 112 k-points) on 16 vCPUs (AMD EPYC), summing to 6.2 min.", "r²SCAN single point with band energies, 3 runs (cell with vacuum): from 54 s (40 atoms, 9 k-points, bands at 20 k-points) to 2.1 min (28 atoms, 112 k-points, bands at 32 k-points) on 16 vCPUs (AMD EPYC), summing to 3.9 min.", "r²SCAN single point with band energies (4 atoms, 108 k-points, bands at 1 k-point): 9 s on 4 vCPUs (AMD EPYC).", "HSE06 single point (4 atoms, 108 k-points): 9 s on 16 vCPUs (AMD EPYC).", "HSE06 single point, 3 runs (cell with vacuum): from 4.0 min (28 atoms, 4 k-points) to 9.4 min (20 atoms, 18 k-points) on 16 vCPUs (AMD EPYC), summing to 20 min.", "Together these used 11 vCPU-hours.", "These runs were for 3 cuts of its faces together."]}}